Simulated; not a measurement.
{"formula": "ZnSiF6", "space_group": "P-31c", "property": "orbital make-up of the electronic states", "method": {"name": "r²SCAN, with Löwdin's projections of the states", "program": "our DFT code", "known_error": "In our tests on 61 crystals, our DFT code and VASP agreed within 0.05 eV on a centre and 1 point on a share nine times in ten, but another choice of orbitals often changes a share by 10 to 60% of itself, and typically moves a centre by 0.1 eV, or by 0.3 for an early metal's d and 0.7 for a metal's p."}, "notes": ["Our DFT code projects the states on free atoms' orbitals, made orthogonal by Löwdin's method, and our own script averages over energy, so counts and shares are approximate.", "A shell's centre is the mean energy of the middle 80% of its filled states, over all its element's atoms, and its marks are the means around their 10% and 90% points. Its count includes its share of the bonds, so a formally empty shell has one too.", "What a shell has below the lowest energy that is counted, as in the 2s bands of N, O and F, is left out, so its count can be short.", "In our tests against measurement (in arXiv:1505.05245 and arXiv:2007.11150), r²SCAN put the d states of Zn and Cd 1.6 to 3.2 eV too high.", "Energies are from the valence-band top, and states are counted down to −12 eV, or −17 for Zn 3d. A shell may have gaps between its marks, so its centre is a mean and needn't be a level. Weight in a distant band can pull a mark far out, and the centre too.", "The shares of the highest filled and the lowest empty state are means over any states that are degenerate with them. Those within 0.3 eV can differ, since a flatter band nearby can outweigh that state.", "The remaining notes are on the crystal's structure and ground state.", "The gap of a halide in r²SCAN is typically 25 to 35% too narrow, by our tests."], "caution": "Some of these results are doubtful; see the notes after them.", "structure": {"cell": {"a": 4.743, "c": 8.795}, "sites": [["Zn", "2c", "1/3", "2/3", 0.25], ["Si", "2b", 0, 0, 0], ["F", "12i", 0.0194, 0.3008, 0.1113]], "relaxed_in": "r²SCAN", "starting_structure": "a calculated one from the Alexandria database"}, "values": {"filled_shells": {"Zn 3d": {"electrons_per_atom": 10.0, "centre_eV": -2.28, "lower_mark_eV": -4.1, "upper_mark_eV": -0.5}, "Si 3p": {"electrons_per_atom": 0.6, "centre_eV": -4.62, "lower_mark_eV": -5.4, "upper_mark_eV": -2.1}, "F 2p": {"electrons_per_atom": 5.7, "centre_eV": -2.38, "lower_mark_eV": -5.3, "upper_mark_eV": -0.4}}, "shares_within_0.3_eV_of_the_valence_band_top_percent": {"F 2p": 74, "Zn 3d": 25, "the rest": 1}, "shares_within_0.3_eV_of_the_conduction_band_bottom_percent": {"F 2p": 5, "Si 3p": 1, "the rest": 94}, "shares_of_the_highest_filled_state_percent": {"F 2p": 80, "Zn 3d": 20, "the rest": 1}, "shares_of_the_lowest_empty_state_percent": {"F 2p": 4, "the rest": 96}}, "ground_state": {"method": "r²SCAN", "program": "our DFT code", "energy_above_hull_meV_per_atom": 13, "magnetic_order": "none"}, "notes_on_the_results": {"notes": ["The rest of the states lies in shells that aren't named, such as most elements' outer s, or in no orbital, as between the atoms. At the conduction-band bottom it is so large that the named shells are a poor description. Most metals' empty p shells aren't projected on, so their neighbours' counts and shares take in part of that weight.", "The remaining notes are on the crystal's structure and ground state.", "The crystal lies 13 meV per atom above another structure of this formula, one built by analogy with a form of ZnSnF₆, in space group R-3."]}, "run_times": {"this_property": ["Our DFT code, r²SCAN single point with density of states (16 atoms, 108 k-points, 1,372-point k-mesh for the density of states): 12 s on 16 vCPUs (AMD EPYC)."]}}